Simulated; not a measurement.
{"series": "Ge on the Si site of amorphous SiO₂ in a stack of SiO₂ on strained Si₀.₇₅Ge₀.₂₅(001), by its depth at interface 2, strained Si₀.₇₅Ge₀.₂₅(001) under SiO₂", "what_changes": "its depth, and with it the local bonds and strain, and the potential of any built-in field, which in a glass is an accident of this small cell", "about": "These values are gathered from the members' own records, and the series may have further members that aren't given here. A pair of members is compared in the methods that have both. The methods disagree on it if two put it in opposite orders, each by more than any stated margin, and it's otherwise too close to tell if one is within that margin. Signs are counted likewise. A percentage is null where the mean size is within the margin. Agreement between methods doesn't show that they're right.", "quantities": [{"quantity": "the formation energy of charge 0, in eV, with atoms exchanged with their elements", "methods_and_checks": ["Plane-wave PAW DFT, with waves that fade out about a cutoff of 510 eV and end at 561, the one k-point (¼, ¼, ¼) and 0.01 eV of Gaussian smearing. The meta-GGA r²SCAN and the screened hybrid HSE06 each relaxed all the atoms, at a fixed lattice. Each cell is a periodic stack of 200 to 350 atoms or so, and a charge's images are corrected for in a model of layered dielectrics. Each charge has the lowest form that a search found near that site with the charge kept at the defect. Where a level lies outside the stack's gap, one of its charges is only metastable, and may lie several eV over a form that gives its carrier to the bands. A layer's band edges are calculated apart, in the same functional on a k-mesh, and lined up by the potential at its inner atoms. They are the bulk material's, and lack a thin layer's confinement, though a monolayer's are those of the lone sheet. A crystal's have r²SCAN's shift from spin–orbit coupling, which nothing else has, and a glass's lie in the tails of its bands. Against 10 measured levels of dangling bonds at Si and SiC under SiO₂, HSE06 was 0.58 eV off on average (28% of the gap). That failed our check, as it did no better between like cases than predicting no change. On Si its +1/0 levels were on average 0.31 eV too low (28%), and its 0/−1 levels 0.13 eV too high (12%). On SiC those of a C adatom over a second-layer C, which may not be the measured centre, were 2.01 eV too high (62%). Against 46 measured levels of main-group defects in bulk crystals, placed in the middle of such stacks' channels, HSE06 gave a value for 43, and was 0.13 eV off on average (7% of the gap). That missed our marks, but beat predicting no change between like cases. Against 24 measured levels of transition metals placed likewise, HSE06 was 0.18 eV off on average (13% of the gap). That passed our check. Against 9 measured levels in insulators, which are less surely assigned, HSE06 gave a value for 7, and was 0.54 eV off on average (8% of the insulator's calculated gap), mostly too low. That missed our marks, but beat predicting no change between like cases. Against 36 measured valence offsets at insulators, HSE06 was 0.73 eV off on average (36% of their size), mostly too low. That missed our marks, but beat predicting no change between like cases. HSE06's isotropic hyperfine couplings were a median of 22% from 9 measured ones. That missed our marks, but beat predicting no change between like cases. On SiO₂ on strained Si₀.₇₅Ge₀.₂₅(001): The disorder of so small a cell leaves a built-in field of about 0.5 V/nm in the film, in HSE06, which shifts its levels with depth. The alloy's order has two planes of pure Si and two of half Ge in turn, which a trend with depth will follow. The three planes beside interface 2 have no Ge."], "members": [{"member": "5.5 Å into the amorphous SiO₂ from interface 2, strained Si₀.₇₅Ge₀.₂₅(001) under SiO₂ (at Si141, which was bonded to four O)", "HSE06": 3.72, "HISS": 3.92, "r²SCAN": 3.81}, {"member": "3.3 Å into the amorphous SiO₂ from interface 2, strained Si₀.₇₅Ge₀.₂₅(001) under SiO₂ (at Si136, which was bonded to four O)", "HSE06": 3.64, "HISS": 3.81, "r²SCAN": 3.77}, {"member": "1.8 Å into the amorphous SiO₂ from interface 2, strained Si₀.₇₅Ge₀.₂₅(001) under SiO₂ (at Si133, which was bonded to four O)", "HSE06": 3.26, "HISS": 3.48, "r²SCAN": 3.3}, {"member": "1.6 Å into the amorphous SiO₂ from interface 2, strained Si₀.₇₅Ge₀.₂₅(001) under SiO₂ (at Si120, which was bonded to four O)", "HSE06": 3.73, "HISS": 3.9, "r²SCAN": 3.83}], "agreement": {"margin": 0.05, "all methods": {"on_each_member's_sign": {"agree": 4, "disagree": 0}, "on_each_pair's_order": {"agree": 4, "disagree": 0, "too_close_to_tell": 2}}, "HISS against HSE06": {"on_each_member's_sign": {"agree": 4, "disagree": 0}, "on_each_pair's_order": {"agree": 5, "disagree": 0, "too_close_to_tell": 1}, "mean_difference": 0.19, "mean_absolute_difference_as_percent_of_the_mean_size": 5.3, "mean_absolute_difference_in_changes_between_members_as_percent_of_their_mean_size": 12.1}, "r²SCAN against HSE06": {"on_each_member's_sign": {"agree": 4, "disagree": 0}, "on_each_pair's_order": {"agree": 4, "disagree": 0, "too_close_to_tell": 2}, "mean_difference": 0.09, "mean_absolute_difference_as_percent_of_the_mean_size": 2.5, "mean_absolute_difference_in_changes_between_members_as_percent_of_their_mean_size": 18.8}}}]}